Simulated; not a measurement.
{"formula": "Sr2Rh", "space_group": "Fm-3m", "property": "surface energy and work function", "of": {"face": "(1 0 0)", "termination": "half a plane of Rh, with 2 Sr at 1.82 Å beneath it as cut"}, "method": {"name": "r²SCAN on a slab", "program": "dft", "known_error": "In our r²SCAN tests, work functions were 0.2 eV too low on average and up to 0.7 (37 faces of 16 crystals), and five elements' mean surface energies within 21% of measurement; compounds' are untested."}, "notes": ["The surface stress is rough: in our test on one face of a metal, it went from 0.8 to 1.9 N/m with the mesh and the thickness.", "The cut leaves half of one plane on each side, and a face that ends in a whole plane can have very different values.", "The cut breaks 15.1 Sr–Rh (3.16 Å) and 7.5 Sr–Sr (3.64 Å) bonds per nm², for the two new faces together.", "The slab is bare and stoichiometric. A learned potential (PET-OMat) chose its cut and starting positions, from which r²SCAN relaxed it. A reconstruction may have been missed, and no other thickness was tried.", "The remaining notes are on the crystal's structure and ground state.", "A real form can lie above another if it is made at high pressure or temperature. DFT can also misrank two forms, as r²SCAN puts rutile above anatase, and hcp Co above bcc."], "caution": "Some of these results are doubtful; see the notes after them.", "values": {"surface_energy_J_per_m2": 0.74, "work_function_eV": 3.31, "tensile_surface_stress_averaged_over_directions_N_per_m": -0.9, "outer_atoms_move_out_from_slab_middle_A": {"Rh": -0.71}}, "structure": {"cell": {"a": 7.287}, "sites": [["Sr", "8c", 0.25, 0.25, 0.25], ["Rh", "4a", 0, 0, 0]], "relaxed_in": "r²SCAN", "starting_structure": "a calculated one from the Materials Project", "slab": {"atoms": 24, "thickness_A": 14.6, "surface_cell": {"a": 7.29, "b": 7.29, "gamma": 90.0}}}, "ground_state": {"method": "r²SCAN", "program": "dft", "energy_above_hull_meV_per_atom": 94, "magnetic_order": "none"}, "notes_on_the_results": {"notes": ["Another cut of this face, which the learned potential puts about as low or lower, wasn't calculated to the end or failed a check.", "The remaining notes are on the crystal's structure and ground state.", "Another structure of this formula, one from Alexandria in space group Pnma, lies 29 meV per atom below the crystal."]}, "run_times": {"this_property": ["The learned potential PET-OMat, first guess at the structure, which DFT may not use (3 atoms): 8 s on 4 vCPUs (AMD EPYC).", "The learned potential PET-OMat, screening and relaxations of candidate slabs, 3 runs (at most 112 atoms): from 35 s (1 face) to 4.8 min (8 faces) on 16 vCPUs, summing to 6.1 min.", "r²SCAN relaxation in a fixed cell (12 atoms, 49 k-points, cell with vacuum, 4 steps): 15 s on 4 vCPUs (Intel Xeon 6975P-C).", "r²SCAN relaxation in a fixed cell, 4 runs (cell with vacuum): from 23 s (24 atoms, 25 k-points, 4 steps) to 58 s (36 atoms, 21 k-points, 5 steps) on 16 vCPUs (Intel Xeon), summing to 2.1 min.", "r²SCAN single point, 6 runs: from 21 s (3 atoms, 1,936 k-points) to 4.4 min (6 atoms, 1,144 k-points) on 4 vCPUs (Intel Xeon), summing to 8.0 min.", "r²SCAN single point, 4 runs (cell with vacuum): from 17 s (12 atoms, 121 k-points) to 74 s (36 atoms, 44 k-points) on 16 vCPUs (Intel Xeon), summing to 2.3 min.", "Together these used 3.4 vCPU-hours.", "These runs were for 5 cuts of its faces together."]}}